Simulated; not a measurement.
{"material": "amorphous Si₂₀Ge₁₄Se₅₀S₁₆", "nominal_atomic_percent": {"Ge": 14.0, "S": 16.0, "Se": 50.0, "Si": 20.0}, "how_its_cells_were_made": "A learned potential (a NEP) cooled 6 melts of about 100 atoms (starting temperature 1200 K) at 0.7 K/ps, under 0.3 GPa, and another, PET-MAD, annealed them. VASP, in r²SCAN+rVV10 without spin, then relaxed each glass's atoms and volume at 0 K. The melts were cooled under a load, which was chosen to bring six trial glasses near their measured densities. So fast a quench leaves more disorder than a real glass has, and the composition may really crystallise or unmix.", "cell": "Number 3 of 6. One cell's values scatter about the glass's.", "atoms_in_the_cell": {"Ge": 14, "S": 16, "Se": 50, "Si": 20}, "structure": {"method": "A learned potential's quench, last relaxed in r²SCAN+rVV10 by our DFT code.", "cubic_cell_side_angstrom": 14.434, "positions_angstrom": {"Ge": [[6.54, 9.75, 7.86], [9.99, 10.13, 11.65], [11.84, 5.37, 4.95], [7.38, 0.98, 4.24], [1.05, 2.46, 13.19], [11.24, 7.83, 13.32], [12.43, 12.71, 10.74], [3.99, 1.98, 8.01], [8.01, 13.24, 2.43], [13.13, 6.99, 11.01], [10.35, 13.72, 5.15], [13.26, 13.68, 7.38], [8.27, 13.91, 13.24], [6.69, 11.1, 10.68]], "S": [[5.38, 6.71, 3.99], [4.26, 9.08, 1.58], [11.41, 9.99, 13.61], [4.63, 0.5, 9.59], [8.76, 0.64, 5.98], [7.98, 10.61, 6.4], [4.8, 3.42, 11.5], [3.73, 1.01, 2.59], [0.47, 13.01, 5.96], [11.55, 10.87, 10.04], [10.49, 3.68, 5.59], [8.07, 5.29, 2.71], [6.28, 13.51, 3.86], [2.29, 10.54, 8.34], [13.64, 2.18, 11.98], [1.99, 6.38, 1.08]], "Se": [[13.66, 9.84, 7.24], [13.79, 3.76, 4.6], [3.79, 12.64, 0.9], [11.15, 9.73, 5.08], [7.52, 5.32, 10.74], [11.39, 6.91, 3.22], [14.31, 13.25, 9.43], [1.69, 6.97, 8.15], [0.18, 8.86, 10.86], [11.16, 12.64, 7.11], [13.38, 12.91, 12.93], [10.84, 3.79, 11.97], [1.65, 9.71, 13.95], [5.63, 3.71, 7.86], [11.22, 3.99, 1.4], [8.59, 6.98, 5.95], [8.01, 9.02, 3.15], [4.23, 6.95, 13.01], [7.93, 1.89, 10.27], [5.17, 10.65, 12.46], [9.77, 12.04, 3.54], [1.33, 11.17, 2.91], [13.25, 6.56, 13.37], [5.85, 0.0, 13.05], [3.42, 0.85, 6.03], [8.54, 12.49, 11.19], [12.83, 1.62, 7.56], [1.57, 4.6, 12.33], [13.33, 5.02, 9.64], [9.29, 7.0, 14.43], [7.53, 9.0, 9.9], [2.56, 0.75, 12.56], [2.05, 2.67, 9.21], [12.74, 7.0, 6.39], [10.79, 7.53, 10.93], [8.49, 1.12, 2.15], [5.6, 11.78, 8.69], [4.28, 3.6, 0.34], [2.27, 7.94, 4.75], [0.72, 4.08, 6.51], [11.33, 0.93, 0.12], [8.04, 3.01, 13.86], [0.68, 2.49, 1.1], [11.06, 0.23, 10.83], [2.81, 4.03, 3.79], [4.6, 10.53, 4.84], [7.59, 11.85, 0.47], [6.19, 2.99, 4.53], [12.0, 0.61, 4.01], [5.13, 7.9, 7.39]], "Si": [[9.94, 5.82, 1.81], [8.6, 3.55, 11.69], [7.51, 6.99, 3.94], [2.82, 2.8, 1.86], [9.07, 9.14, 5.23], [3.0, 5.3, 13.96], [14.21, 5.83, 7.71], [4.5, 8.25, 5.22], [3.5, 1.86, 10.81], [2.32, 10.22, 4.73], [12.44, 0.53, 12.63], [10.32, 2.94, 14.03], [1.06, 11.03, 6.6], [6.32, 3.5, 10.02], [5.52, 12.4, 13.88], [0.8, 9.03, 8.67], [3.03, 8.03, 0.19], [2.82, 10.62, 1.25], [4.08, 2.2, 4.32], [12.12, 2.27, 5.53]]}}, "density": {"method": "The volume that VASP's r²SCAN+rVV10 gave after the learned potential's quench.", "known_error": "It was about 4% under the measured density in 32 chalcogenide glasses and films.", "g_per_cm3": 3.33}, "thermal_conductivity": {"method": "Calculated by the harmonic theory of Allen and Feldman, in r²SCAN+rVV10 without spin, by our plane-wave PAW DFT code. That relaxed the cell's atoms again at its volume, to 0.003 eV/Å, and found its force constants by perturbation theory, at 300 eV and Γ. They were interpolated to 4×4×4 wavevectors, with the long-ranged forces of the Born charges. A mode's diffusivity sums its couplings to the others by the heat flux, and we gave that sum's delta function a Gaussian's standard deviation of 0.54 meV, which is four spacings of the lower half of the modes. The modes have Bose–Einstein statistics, and the structure is frozen at every temperature. Anharmonicity, the long free paths of sound waves, any electrons' heat and a film's interfaces are left out.", "known_error": "It usually reads low, and it failed its check on changes. For about 35 chalcogenide glasses and films at room temperature, it gave a median of about 0.75 of the measured value, and 0.6 to 1.15 for eight in ten. Most bulk selenides read about 0.7, as did Ge₂Sb₂Te₅, the best-measured film, while one laboratory's films and two Te-rich glasses mostly read high. It followed the changes among bulk Ge–Ga–Se glasses, but among like tellurides it did worse than assuming none. Other temperatures are unchecked, and many such glasses soften or crystallise below 600 K.", "at_300_k_w_per_m_k": 0.17, "along_x_y_and_z_at_300_k_w_per_m_k": [0.157, 0.151, 0.201], "by_temperature_w_per_m_k": {"100 K": 0.144, "150 K": 0.157, "200 K": 0.163, "250 K": 0.167, "300 K": 0.17, "400 K": 0.172, "500 K": 0.174, "600 K": 0.175}}, "dielectric_response": {"method": "Perturbation theory in r²SCAN+rVV10 by our DFT code, on one shifted k-point, with the ions' part from the harmonic modes at Γ. One soft mode can dominate that part in a cell.", "known_error": "These weren't checked against measurements, and defect levels in a quenched cell's gap can inflate them. In 99 chalcogenide cells the electronic constant was a median 6% above that of a method in VASP, and the static one 9%.", "electronic_dielectric_constant": 5.23, "static_dielectric_constant": 7.47, "mean_born_charges_e": {"Ge": 2.33, "S": -1.43, "Se": -1.12, "Si": 2.3}}, "run_times": ["r²SCAN+rVV10 relaxation, perturbation theory with a field and Allen–Feldman sums in our DFT code (100 atoms): 833 s on 16 vCPUs (AMD EPYC)."]}